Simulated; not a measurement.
{"formula": "Cs4VCl6", "space_group": "P4/mnc", "property": "orbital make-up of the electronic states", "method": {"name": "r²SCAN+U+rVV10 (U = 1 eV on V), with Löwdin's projections of the states", "program": "our DFT code", "known_error": "In our tests on eleven compounds of Cr to Ni, VASP's U, which acts on other orbitals than our DFT code's, gave the d states 1 to 9 points more of the valence edge, in one made the lowest empty state another band's, and moved the d states' centre up by up to 0.4 eV and the anion's p down by up to 0.6 in the five where those were compared, while another choice of orbitals often changes a share by 10 to 60% of itself."}, "notes": ["Our DFT code projects the states on free atoms' orbitals, made orthogonal by Löwdin's method, and our own script averages over energy, so counts and shares are approximate.", "A shell's centre is the mean energy of the middle 80% of its filled states, over all its element's atoms, and its marks are the means around their 10% and 90% points. Its count includes its share of the bonds, so a formally empty shell has one too.", "Energies are from the valence-band top, and states are counted down to −17 eV. A shell may have gaps between its marks, so its centre is a mean and needn't be a level. Weight in a distant band can pull a mark far out, and the centre too.", "The U lowers the filled states of the shell that it acts on and raises the empty ones, so these figures depend on its size.", "The shares of the highest filled and the lowest empty state are means over any states that are degenerate with them. Those within 0.3 eV can differ, since a flatter band nearby can outweigh that state.", "The rest of the states lies in shells that aren't named, such as most elements' outer s, or in no orbital, as between the atoms. At the lowest empty state it is so large that the named shells are a poor description. Most metals' empty p shells aren't projected on, so their neighbours' counts and shares take in part of that weight.", "The empty d shell of Cs isn't projected on, so the other atoms' shares take in part of that weight.", "These states are calculated without spin–orbit coupling, which would split Cs 5p.", "The remaining notes are on the crystal's structure and ground state.", "In our tests on five chlorides and bromides, the gap in r²SCAN with a U was up to 1.5 eV too narrow.", "r²SCAN+U+rVV10 can choose the wrong magnetic order, or give one to a crystal that really has none."], "caution": "The crystal's structure or ground state is in some doubt; see the notes after the results.", "values": {"filled_shells": {"Cs 5p": {"electrons_per_atom": 6.0, "centre_eV": -8.22, "lower_mark_eV": -8.6, "upper_mark_eV": -7.8}, "V 3d": {"electrons_per_atom": 3.6, "centre_eV": -0.77, "lower_mark_eV": -3.5, "upper_mark_eV": 0.0}, "Cl 3p": {"electrons_per_atom": 5.7, "centre_eV": -2.99, "lower_mark_eV": -3.9, "upper_mark_eV": -2.4}}, "shares_within_0.3_eV_of_the_valence_band_top_percent": {"V 3d": 86, "Cl 3p": 12, "the rest": 2}, "shares_within_0.3_eV_of_the_conduction_band_bottom_percent": {"V 3d": 73, "Cl 3p": 10, "the rest": 17}, "shares_of_the_highest_filled_state_percent": {"V 3d": 85, "Cl 3p": 14, "the rest": 1}, "shares_of_the_lowest_empty_state_percent": {"V 3d": 5, "Cl 3p": 1, "the rest": 94}, "other_spins_edge_below_the_valence_band_top_eV": 2.25, "other_spins_edge_above_the_conduction_band_bottom_eV": 0.13, "top_and_bottom_have_opposite_spins": false}, "structure": {"cell": {"a": 8.968, "c": 9.644}, "sites": [["Cs", "8g", 0.1567, 0.6567, 0.25], ["V", "2a", 0, 0, 0], ["Cl", "4e", 0, 0, 0.2601], ["Cl", "8h", 0.1006, 0.2704, 0]], "relaxed_in": "r²SCAN+U+rVV10 (U = 1 eV on V)", "starting_structure": "a calculated one from the Alexandria database"}, "ground_state": {"method": "r²SCAN+U+rVV10", "program": "our DFT code", "energy_above_hull_meV_per_atom": 64, "magnetic_order": "ferromagnetic", "kind_of_order_is_decided_in_this_method": false}, "notes_on_the_results": {"notes": ["The highest energy at which Cs 5p holds most of the states is −7.95 eV, and the next band begins 3.30 eV above that.", "The remaining notes are on the crystal's structure and ground state.", "The magnetic order is undecided, since the lowest states are too close to rank with confidence. The spins lie 8.0 Å or more apart and hardly couple, so they would be paramagnetic at all but the lowest temperatures.", "The gap depends on the order: in r²SCAN+U+rVV10 and on the same k-points, another state, with opposed spins and no net moment, has a gap that is 0.08 eV wider."]}, "run_times": {"this_property": ["Our DFT code, r²SCAN+U+rVV10 single point with density of states (22 atoms, 3×3×3 k-mesh, 294-point k-mesh for the density of states, spin-polarised): 2.1 min on 16 vCPUs (Intel Xeon)."]}}